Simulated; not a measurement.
{"property": "how strain changes a point defect's energies", "host": "hcp Ru", "formula": "Ru", "defect": "Ga on a site of Ru", "symbol": "Ga_Ru", "method": "Plane-wave PAW DFT, in a supercell of 96 sites with 6×6×6 k-points, Methfessel–Paxton smearing of 0.2 eV and the defect's own symmetry, at 0 K and without vibrations, dispersion or spin–orbit coupling. It started on that site and was rattled and relaxed, and no other site was searched. PBEsol relaxed the atoms to 0.005 eV/Å without strain, and to 0.01 at each strain of the series. r²SCAN and RPBE each moved the atoms again, without strain. Each method has its own lattice and elastic constants, and its cutoff's middle is 390 eV in PBEsol, 450 eV in r²SCAN and 390 eV in RPBE. Each relaxed cell was searched for lower electronic states of that symmetry. A strained one starts from the unstrained structure and magnetic order, so another form may come lower under strain. Dipoles come from the stress less the perfect supercell's, averaged over the defect's own symmetry.", "known_error": "On about 4×4×4 k-points the main method (PBEsol, or RPBE in Fe, Co and Ni) missed 63 measured volumes of solutes and vacancies in elemental metals by just over 25% of their mean size on average, with every clear sign right, which narrowly fails a mark that was set beforehand. It was worst in iron and for both vacancies that were checked, whose contractions came out about twice the measured ones. No compound was checked. The series' departures from straight lines depend on the k-mesh, and are unsure.", "definitions": "Strain and stress are positive in tension. The conventional cell's a lies along x and its b in the plane of x and y, and tensors are listed as xx, yy, zz, yz, xz and xy. The elastic dipole is minus the formation energy's slope in the strain, with the atoms' chemical potentials fixed. The relaxation volume is that energy's slope in the pressure, where 1 Å³ is 6.24 meV/GPa. It's the crystal's change of volume at a fixed number of sites. An atom's listed neighbours are only its nearest, and may leave out bonds that are over about a tenth longer. Under biaxial strain the crystal is a film on the named plane with a free face, and under uniaxial stress a bar along the named direction with free sides, both by linear elasticity.", "notes": ["In this host the slopes under biaxial strain or uniaxial stress may depend on the k-mesh. In three of eight repeats on a finer k-mesh in non-cubic metals, a single defect's slope under biaxial strain or uniaxial stress moved by 12 to 17%, while its volume held."], "host_crystal": {"space_group": "P6_3/mmc", "a_b_c_Å": {"PBEsol": [2.691, 2.691, 4.247], "r²SCAN": [2.704, 2.704, 4.262], "RPBE": [2.734, 2.734, 4.312]}, "volume_per_atom_Å3": {"PBEsol": 13.32, "r²SCAN": 13.49, "RPBE": 13.96}, "bulk_modulus_GPa": {"PBEsol": 347, "r²SCAN": 338, "RPBE": 296}, "elastic_constants_in_PBEsol_GPa": {"C11": 630, "C12": 203, "C13": 189, "C33": 711, "C44": 209, "C66": 214}}, "structure_in_PBEsol": {"point_group_within_0.04_Å": "-6m2", "in_words": "One Ga has 12 Ru at 2.66 to 2.71 Å, and lies on a site of Ru, which in the perfect crystal has 12 neighbours at a mean 2.66 Å.", "nearest_atoms_Å": ["Ga 0.00 0.00 0.00", "Ru 1.35 -0.78 2.15", "Ru 1.35 -0.78 -2.15", "Ru 0.00 1.56 2.15", "Ru -1.35 -0.78 2.15", "Ru 0.00 1.56 -2.15", "Ru -1.35 -0.78 -2.15", "Ru -1.36 2.35 0.00", "Ru -2.71 0.01 0.00", "Ru 1.35 -2.36 0.00", "Ru 2.71 0.01 0.00", "Ru -1.35 -2.36 0.00", "Ru 1.36 2.35 0.00"]}, "Bader_charges_and_volumes_in_PBEsol": "Ga +0.45 e and 11.0 Å³", "elastic_dipole_eV": {"PBEsol": [0.9, 0.9, 4.1, 0.0, 0.0, 0.0], "r²SCAN": [0.7, 0.7, 4.1, 0.0, 0.0, 0.0], "RPBE": [1.3, 1.3, 4.3, 0.0, 0.0, 0.0]}, "relaxation_volume_Å3": {"PBEsol": 0.9, "r²SCAN": 0.8, "RPBE": 1.2}, "slopes_of_the_formation_energy": {"meV_per_%_of_biaxial_strain": {"(0 0 1)": {"PBEsol": 4, "r²SCAN": 7, "RPBE": -3}}, "meV_per_%_of_strain_under_uniaxial_stress": {"[1 0 0]": {"PBEsol": 1, "r²SCAN": 3, "RPBE": -1}}}, "agreement_of_the_methods": "Each of the defect's volumes and slopes has 3 methods. Of the 1 that aren't close to zero, they agree on every sign, and their range is a median 30% of the largest size.", "series_in_PBEsol": {"hydrostatic_pressure": {"volume_change_%": [-1.5, 0.0, 1.5], "pressure_GPa": [5.41, 0.0, -5.01], "defect": {"change_in_formation_energy_meV": [25, 0, -30], "mean_distance_from_Ga_to_its_12_nearest_Ru_Å": [2.671, 2.688, 2.704]}}, "biaxial_strain_on_(0 0 1)": {"strain_%": [-2.0, -1.0, 0.0, 1.0, 2.0], "stress_GPa": [-16.55, -7.79, 0.0, 6.87, 12.88], "volume_change_per_unit_strain": 1.47, "defect": {"change_in_formation_energy_meV": [-30, -10, 0, -4, -25], "mean_distance_from_Ga_to_its_12_nearest_Ru_Å": [2.658, 2.673, 2.688, 2.702, 2.718]}}, "uniaxial_stress_along_[1 0 0]": {"strain_%": [-1.0, 0.0, 1.0], "stress_GPa": [-5.65, 0.0, 5.15], "volume_change_per_unit_strain": 0.54, "defect": {"change_in_formation_energy_meV": [-6, 0, -3], "mean_distance_from_Ga_to_its_12_nearest_Ru_Å": [2.682, 2.688, 2.693]}}}, "run_times": ["PBEsol relaxation, in the DFT code (96 atoms): 35 s on 32 vCPUs (AMD EPYC).", "PBEsol relaxation and search for lower states of the perfect supercell, in the DFT code (96 atoms): 78 s on 32 vCPUs (AMD EPYC).", "PBEsol relaxation and search for lower states, in the DFT code (96 atoms): 401 s on 32 vCPUs (AMD EPYC).", "PBEsol relaxations and searches for lower states under strain of the perfect supercell, in the DFT code, 3 runs (96 atoms): 152 to 347 s each on 32 vCPUs (AMD EPYC).", "PBEsol relaxations and searches for lower states under strain, in the DFT code, 3 runs (96 atoms): 720 to 1,284 s each on 32 vCPUs (AMD EPYC).", "r²SCAN relaxation and search for lower states of the perfect supercell, in the DFT code (96 atoms): 107 s on 32 vCPUs (AMD EPYC).", "r²SCAN relaxation and search for lower states, in the DFT code (96 atoms): 450 s on 32 vCPUs (AMD EPYC).", "RPBE relaxation and search for lower states of the perfect supercell, in the DFT code (96 atoms): 71 s on 32 vCPUs (AMD EPYC).", "RPBE relaxation and search for lower states, in the DFT code (96 atoms): 388 s on 32 vCPUs (AMD EPYC)."]}